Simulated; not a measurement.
{"formula": "CsBaVS4", "space_group": "P2_1/m", "property": "spin–orbit splittings at the band edges", "method": {"name": "r²SCAN with spin–orbit coupling", "program": "dft", "known_error": "In our tests on 11 semiconductors with no atom heavier than tellurium, r²SCAN's split-off energies were typically 5% under the measured ones (in Carrier and Wei, arXiv:cond-mat/0403409), while its gaps are usually too narrow, and its spin splittings have had only one test against measurement (Sakano et al., arXiv:1205.3005)."}, "notes": ["The bands, and so the gap, were made self-consistent with spin–orbit coupling, with no atom moved.", "The crystal has an inversion, which with time reversal keeps every level twofold, so no band's spins are split.", "Coordinates of k are in the reciprocal axes of the conventional cell.", "The remaining notes are on the crystal's structure and ground state.", "The gap in r²SCAN+rVV10 is typically 20 to 30% too narrow, by our tests."], "caution": "The crystal's structure or ground state is in some doubt; see the notes after the results.", "values": {"r²SCAN_gap_without_the_coupling_eV": 1.77, "r²SCAN_gap_with_the_coupling_eV": 1.77, "valence_top_at": "zone-boundary point k = (0.5, 0, −0.5)", "conduction_bottom_at": "near k = (0.12, 0, −0.21)", "valence_spin_splitting_meV": 0, "valence_spin_splitting_coefficient_α_eV_Å": 0, "conduction_spin_splitting_meV": 0, "conduction_spin_splitting_coefficient_α_eV_Å": 0}, "structure": {"cell": {"a": 6.56, "b": 6.841, "c": 9.801, "beta": 110.28}, "sites": [["Cs", "2e", 0.152, 0.25, 0.4078], ["Ba", "2e", 0.2818, 0.25, 0.9752], ["V", "2e", 0.6644, 0.25, 0.7927], ["S", "2e", 0.8325, 0.25, 0.0272], ["S", "2e", 0.8886, 0.25, 0.6797], ["S", "4f", 0.5409, 0.4991, 0.2603]], "relaxed_in": "r²SCAN+rVV10", "starting_structure": "a calculated one from the Alexandria database"}, "ground_state": {"method": "r²SCAN+rVV10", "program": "dft", "energy_above_hull_meV_per_atom": 10, "magnetic_order": "none"}, "notes_on_the_results": {"notes": ["Without the coupling, neither edge is a threefold level that lies clear of the other bands, so no split-off energy is given.", "The remaining notes are on the crystal's structure and ground state.", "The crystal lies 10 meV per atom above another structure of this formula, one from the Materials Project in space group Pnma."]}, "run_times": {"this_property": ["r²SCAN single point, 2 runs (14 atoms): 11 s (24 k-points) and 25 s (96 k-points) on 4 vCPUs (Intel Xeon).", "r²SCAN single point with band energies (14 atoms, 24 k-points, bands at 85 k-points): 26 s on 16 vCPUs (Intel Xeon).", "r²SCAN single point with band energies, 3 runs (14 atoms, 24 k-points): from 16 s (bands at 10 k-points) to 35 s (bands at 30 k-points) on 4 vCPUs (Intel Xeon), summing to 83 s.", "r²SCAN+SOC single point with band energies (14 atoms, 24 k-points, with a search for the band edges over many further k-points): 14 s on 16 vCPUs (Intel Xeon).", "Together these used 19 vCPU-minutes."]}}